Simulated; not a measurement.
{"formula": "TmCuSn", "space_group": "P6_3/mmc", "property": "optical response and colour of a metal", "method": {"name": "r²SCAN", "program": "our DFT code", "known_error": "In our tests on 21 metals, its reflectance near 633 nm missed the measured one by 4 percentage points in the median, but by 19 to 28 in copper, TiN and AuAl₂, and in an earlier test by 38 in VN."}, "notes": ["The spectrum is that of independent particles, without local fields or spin–orbit coupling. The free electrons' damping isn't calculated, but taken as 0.1 eV. The transitions between bands are smeared by 0.1 eV, and their lifetimes, which would smooth peaks and dips, are left out.", "A reflectance is a flat surface's at normal incidence, and the colour is that of its mirror reflection in daylight. They and ε are means over polarisations. The film is free-standing and has that mean ε, and the sunlight is AM1.5G. The sphere is far smaller than the wavelength, and a value for a range is a mean over photon energy. The dip is the lowest clear local minimum from 390 to 750 nm, and its place is only rough.", "r²SCAN puts the filled d bands of Cu too high, so any transitions from them begin too low, in a true metal by some tenths of an eV. The 4f electrons of Tm are held in the core, so every transition from or to them is missing.", "The lowest plasmon is taken as the first energy at which ε₁ rises through zero with an ε₂ under 2, or under 5 if that zero is sharp. The strongest peak of energy loss can lie far higher. Over 8 eV ε₁ often grazes zero, so the plasmon can be many eV wide, and another zero could have counted. Its energy hasn't been tested against measurement.", "The remaining notes are on the crystal's structure and ground state.", "A real form can lie above another if it is made at high pressure or temperature. DFT can also misrank two forms, as r²SCAN puts rutile above anatase, and hcp Co above bcc.", "Tm is calculated as trivalent, with its 4f electrons held in the core, so their moment and levels are left out. Its PAW file is pslibrary's, regenerated with an added f projector that was set by agreement with VASP.", "The ground state's values with spin–orbit coupling are our DFT code's without it, plus the changes that VASP finds in r²SCAN, since our DFT code can't add it with our PAW files that hold 4f electrons in the core."], "values": {"unscreened_plasma_energy_of_free_electrons_eV": 3.47, "least_unscreened_plasma_energy_over_polarisations_eV": 2.43, "polarisation_of_plasmon_and_onset": "across c", "lowest_plasmon_eV": 14.19, "interband_onset_eV": null, "reflectance_percent": {"450 nm": 35, "550 nm": 50, "633 nm": 63, "650 nm": 64}, "permittivity_at_633_nm": {"ε1": -5.9, "ε2": 18}, "dip_in_reflectance": {"wavelength_nm": 440, "reflectance_percent": 34}, "interband_ε2": {"0.5 eV": 12, "0.75 eV": 31, "1 eV": 49, "1.25 eV": 25, "1.5 eV": 22, "2 eV": 16, "3 eV": 10, "5 eV": 9.6}, "plasmonic_quality_−ε1/ε2_at_633_nm": 0.33, "colour_CIELAB": {"L*": 77, "a*": 6, "b*": 18, "C*": 19}, "sunlight_absorbed_by_an_opaque_piece_percent": 46, "daylight_through_a_10_nm_film_percent": 36, "width_of_hyperbolic_range_eV": 0.21, "absorption_of_a_small_sphere_in_water_um2_per_um3": {"400 to 700 nm": 20, "700 to 1350 nm": 4.7}, "mean_interband_ε2_from_800_to_2500_nm": 30}, "structure": {"cell": {"a": 4.448, "c": 7.311}, "sites": [["Tm", "2a", 0, 0, 0], ["Cu", "2c", "1/3", "2/3", 0.25], ["Sn", "2d", "1/3", "2/3", 0.75]], "relaxed_in": "r²SCAN", "starting_structure": "a calculated one from the Materials Project"}, "ground_state": {"method": "r²SCAN", "program": "our DFT code", "energy_above_hull_meV_per_atom": 87, "magnetic_order_without_4f_moments": "none"}, "notes_on_the_results": {"notes": ["The free electrons' plasma energy is 3.47 eV (3.9 across c and 2.4 along c). The plasmon is given for light polarised across c, where the crystal conducts best. That polarisation's ε₁ first rises through zero at 0.72 eV, but with an ε₂ of 17 that is too damped to count as a plasmon. The lowest zero that is sharp, or has little loss, is the plasmon at 14.19 eV.", "Up to 8 eV, the mean ε₂ of the transitions between bands has local peaks of 58 at 0.9 eV and 13 at 4.4 eV. For light polarised across c, the ε₂ of the transitions between bands is already over 1 at 0.3 eV, the lowest energy that is looked at, so no onset is given. A clear window, in which it stays under 1 just above the plasmon, is looked for only where the plasmon lies under 5 eV.", "At 633 nm, by axis, ε is −2.8 + 22i across c and −12 + 9.1i along c. Depending on the polarisation, it reflects 58% across c and 74% along c, a contrast of 16 points.", "Between 0.5 and 5 eV, a small sphere of it in water absorbs with its most prominent peak at 2.37 eV, where its cross-section for each volume is 26 μm² per μm³ and ε is −2.3 + 6.6i for the polarisation that absorbs most. By 5 eV that cross-section has risen further, to 54. The sphere's plasmon needs ε₁ near −3.5 and a small ε₂.", "From 0.38 eV to 0.59 eV the crystal is hyperbolic: ε₁ is negative for one polarisation and positive for another, and in both larger in size than ε₂. The loss matters least at 0.44 eV, where ε is −55 + 30i across c and 35 + 19i along c. Its lower end is set by the positive ε₁, and just beyond it ε is 21 + 23i along c. Its upper end is set by the negative ε₁, and just beyond it ε is −16 + 17i across c.", "The remaining notes are on the crystal's structure and ground state.", "The crystal lies 87 meV per atom above another structure of this formula, one built by analogy with a form of TmAuSn, in space group F-43m."]}, "run_times": {"this_property": ["Our DFT code, r²SCAN single point with independent-particle optics (6 atoms, 600 k-points, 47 empty bands): 15 min on 4 vCPUs (AMD EPYC)."]}}